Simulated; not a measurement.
{"formula": "Nb2VSe2S4", "space_group": "P3m1", "property": "magnetocrystalline anisotropy and orbital moments", "method": {"name": "r²SCAN with spin–orbit coupling, in the projected form, by second variation, summed by tetrahedra", "program": "dft", "known_error": "On 20 ferromagnetic metals in our tests, given their measured structures and orders, it had the measured easy direction for 16 and the anisotropy constant within a factor of two for 10, but another order can reverse its sign. r²SCAN has no unique form for spins that can tilt. On 60 random magnets with small cells, in the DFT code but with smearing, older PAW data and coarser k-meshes, the spin–orbit part in its multicollinear form, which we trust less, differed from the projected form's by a median of 21%, and had the other sign for 6. In the projected form, second variation came within 10% of self-consistent runs for 56 of the 58 of those that had both."}, "notes": ["These values belong to the calculated collinear order, which may well not be the real one, and another order would have others.", "The anisotropy is for 0 K, and includes the dipolar energy. We haven't tested the orbital moments against measurements.", "An element's sites are numbered as they come in the structure.", "The remaining notes are on the crystal's structure and ground state.", "Without a U, r²SCAN+rVV10 can turn an insulating sulfide or selenide with moments into a metal, as r²SCAN did GaV₄S₈ in our tests, though most such metals had no gap in HSE06 either.", "r²SCAN+rVV10 can give a metal moments that are too large, or that the real one lacks, and can choose the wrong order."], "caution": "The crystal's structure or ground state is in some doubt; see the notes after the results.", "structure": {"cell": {"a": 3.34, "c": 19.221}, "sites": [["Nb", "1a", 0, 0, 0], ["Nb", "1b", "1/3", "2/3", 0.3204], ["V", "1a", 0, 0, 0.6468], ["Se", "1b", "1/3", "2/3", 0.5646], ["Se", "1b", "1/3", "2/3", 0.729], ["S", "1a", 0, 0, 0.2392], ["S", "1a", 0, 0, 0.4016], ["S", "1b", "1/3", "2/3", 0.0812], ["S", "1b", "1/3", "2/3", 0.9188]], "relaxed_in": "r²SCAN+rVV10", "starting_structure": "a calculated one from the Alexandria database"}, "values": {"anisotropy_constant_MJ_per_m3": -1.36, "anisotropy_energy_meV_per_magnetic_atom": -0.53, "easy_plane_at_right_angles_to": "c", "direction_is_clear_of_the_k_point_error": true, "spin_magnetisation_T": 0.16, "orbital_moments_μB": {"spins along c": {"Nb1": 0.011, "Nb2": 0.01, "V": -0.01, "Se1": 0.003, "Se2": 0.003}, "spins along a": {"Nb1": -0.006, "Nb2": -0.006, "V": 0.005, "Se1": 0.005, "Se2": 0.005}}}, "ground_state": {"method": "r²SCAN+rVV10", "program": "dft", "energy_above_hull_meV_per_atom": 68, "magnetic_order": "ferromagnetic", "kind_of_order_is_decided_in_this_method": false}, "notes_on_the_results": {"notes": ["Spin–orbit coupling is added to the collinear state by second variation. In r²SCAN the spin moments within atomic spheres are Nb1 0.43, Nb2 0.44, V 1.04, Se1 −0.10, Se2 −0.10 μB. The magnetic atoms are taken to be those of Nb1, Nb2 and V.", "The spins lie in the plane at right angles to c. Along c they cost 0.53 meV per magnetic atom more, so K = −1.36 MJ/m³, to within about 0.08 from the k-points and how they are summed.", "In meV per magnetic atom, the energy along a less that along c is made of −0.46 from spin–orbit coupling in second variation with smearing, −0.06 from removing the smearing and −0.01 from the dipolar fields between the atoms (without a sample's shape). Half the change in each element's spin–orbit energy is Nb −0.30, V −0.04, Se −0.07, S −0.04. That splits what two elements cause together equally between them, and would add up to the first part if second order were exact.", "Orbital moments are means over a site's atoms, projected on orthogonalised (Löwdin) atomic orbitals, in second variation, and positive where parallel to the atom's spin.", "The anisotropy field 2|K|/M would be 21.0 T, but no field, magnetic hardness or energy product is given as a value where μ₀M is under 0.2 T.", "The dipolar part is summed over the spin density of the run without spin–orbit coupling. It leaves out each atom's field on itself, taking an atom to be all the points that lie nearest to it.", "In its projected form, r²SCAN sees the spin density only along the direction that is being tested, so a tilt of the spins away from that direction has no exchange field.", "The finest k-mesh has 6,534 points. The directions' energies are summed on it by tetrahedra, which have no smearing but converge more slowly with the k-mesh. The density, the spin and orbital moments and the elements' shares have a Gaussian smearing of 0.1 eV. The PAW data and the cutoff, of 495 eV, are the defaults of the DFT code.", "The remaining notes are on the crystal's structure and ground state.", "The magnetic order is undecided, since the lowest states are too close to rank with confidence."]}, "run_times": {"this_property": ["r²SCAN single point (9 atoms, 242 k-points, spin-polarised): 76 s on 4 vCPUs (Intel Xeon).", "NumPy and SciPy, dipolar sum over the spin density: 14 s on 4 vCPUs (Intel Xeon).", "r²SCAN single point with force-theorem magnetic anisotropy, continued from the converged state, 3 runs (9 atoms, 242 k-points, spin-polarised): from 1.8 min to 16 min (6,534-point k-mesh for the non-self-consistent bands) on 4 vCPUs (Intel Xeon), summing to 24 min.", "Together these used 1.7 vCPU-hours."]}}